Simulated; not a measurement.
{"formula": "SrMg3In4", "space_group": "P4/mmm", "property": "plasma frequency and Fermi velocity", "method": {"name": "r²SCAN", "program": "The DFT code and BoltzTraP2 26.3.1", "known_error": "In our tests on 28 metals, its plasma frequencies missed the measured ones by 13% in the median and were mostly too high, most of all in the magnets Fe and FeSn, at 1.7 and 2.6 times the measured."}, "notes": ["BoltzTraP2 interpolated the bands from 4332 irreducible k-points. The sums over the Fermi surface are at 300 K, without spin–orbit coupling. The plasma frequency is Drude's, unscreened. All electrons are taken to have one mean free path λ, which isn't calculated. Correlations that make electrons heavier are left out."], "values": {"plasma_frequency_eV": 6.48, "rms_fermi_velocity_1e5_m_per_s": 10.7, "resistivity_times_mean_free_path_1e-16_ohm_m2": 13.2, "lowest_plasma_frequency_eV": 6.05, "highest_plasma_frequency_eV": 6.69, "resistivity_times_mean_free_path_along_best_axis_1e-16_ohm_m2": 12.8, "resistivity_times_mean_free_path_along_worst_axis_1e-16_ohm_m2": 13.8}, "structure": {"cell": {"a": 5.05, "c": 7.907}, "sites": [["Sr", "1a", 0, 0, 0], ["Mg", "1b", 0, 0, 0.5], ["Mg", "1c", 0.5, 0.5, 0], ["Mg", "1d", 0.5, 0.5, 0.5], ["In", "4i", 0, 0.5, 0.2771]], "relaxed_in": "r²SCAN", "starting_structure": "a calculated one from the Alexandria database"}, "ground_state": {"method": "r²SCAN", "program": "dft", "energy_above_hull_meV_per_atom": 88, "magnetic_order": "none"}, "notes_on_the_results": {"notes": ["The plasma frequency is 6.69 eV in the ab plane and 6.05 along c, with a root mean square of 6.48. On their own k-mesh, these sums have 0.36 states per eV and atom at the Fermi level.", "The resistivity times λ is 12.8 × 10⁻¹⁶ Ω m² in the ab plane and 13.8 along c, with a harmonic mean of 13.2.", "The remaining notes are on the crystal's structure and ground state.", "The crystal's relaxation began in space group Pmma with 16 atoms in the primitive cell, and ended within 0.03 Å of the higher symmetry of space group P4/mmm."]}, "run_times": {"this_property": ["r²SCAN single point with band energies, 2 runs (8 atoms, 216 k-points): 19 s (bands at 50 k-points) and 23 s (bands at 105 k-points) on 4 vCPUs (Intel Xeon).", "r²SCAN single point with band energies, 10 runs (8 atoms, 216 k-points): from 6 s (bands at 320 k-points) to 36 s (bands at 2,166 k-points) on 16 vCPUs, summing to 2.5 min.", "BoltzTraP2, band interpolation and Boltzmann transport, 5 runs (8 atoms, 6 bands): from 10 s (105 irreducible k-points) to 32 s (1,620 irreducible k-points) on 4 vCPUs (AMD EPYC), summing to 84 s.", "BoltzTraP2, band interpolation and Boltzmann transport (8 atoms, 6 bands, 4,332 irreducible k-points): 84 s on 32 vCPUs (AMD EPYC).", "Together these used 94 vCPU-minutes."]}}